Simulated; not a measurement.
{"formula": "Ba2Pd5Si4", "space_group": "Fmmm", "property": "plasma frequency and Fermi velocity", "method": {"name": "r²SCAN", "program": "The DFT code and BoltzTraP2 26.3.1", "known_error": "In our tests on 28 metals, its plasma frequencies missed the measured ones by 13% in the median and were mostly too high, most of all in the magnets Fe and FeSn, at 1.7 and 2.6 times the measured."}, "notes": ["BoltzTraP2 interpolated the bands from 2970 irreducible k-points. The sums over the Fermi surface are at 300 K, without spin–orbit coupling. The plasma frequency is Drude's, unscreened. All electrons are taken to have one mean free path λ, which isn't calculated. Correlations that make electrons heavier are left out."], "values": {"plasma_frequency_eV": 4.05, "rms_fermi_velocity_1e5_m_per_s": 5.5, "resistivity_times_mean_free_path_1e-16_ohm_m2": 17.1, "lowest_plasma_frequency_eV": 3.67, "highest_plasma_frequency_eV": 4.29, "resistivity_times_mean_free_path_along_best_axis_1e-16_ohm_m2": 15.0, "resistivity_times_mean_free_path_along_worst_axis_1e-16_ohm_m2": 20.3}, "structure": {"cell": {"a": 6.13, "b": 11.226, "c": 12.993}, "sites": [["Ba", "8i", 0, 0, 0.3583], ["Pd", "4a", 0, 0, 0], ["Pd", "8e", 0.25, 0.25, 0], ["Pd", "8f", 0.25, 0.25, 0.25], ["Si", "16m", 0, 0.1618, 0.1258]], "relaxed_in": "r²SCAN", "starting_structure": "a calculated one from the Alexandria database"}, "ground_state": {"method": "r²SCAN", "program": "dft", "energy_above_hull_meV_per_atom": 69, "magnetic_order": "none"}, "notes_on_the_results": {"notes": ["The plasma frequency is 4.29 eV along a, 4.17 along c and 3.67 along b, with a root mean square of 4.05. On their own k-mesh, these sums have 0.42 states per eV and atom at the Fermi level.", "The resistivity times λ is 15.0 × 10⁻¹⁶ Ω m² along a, 16.7 along c and 20.3 along b, with a harmonic mean of 17.1.", "The remaining notes are on the crystal's structure and ground state.", "Another structure of this formula, one built by analogy with a form of Ba₂Pd₅Ge₄, in space group Cmce, lies 69 meV per atom below the crystal."]}, "run_times": {"this_property": ["r²SCAN single point with band energies, 11 runs (11 atoms, 240 k-points): from 12 s (bands at 71 k-points) to 66 s (bands at 990 k-points) on 16 vCPUs (Intel Xeon), summing to 6.0 min.", "BoltzTraP2, band interpolation and Boltzmann transport, 5 runs (11 atoms): from 5 s (7 bands, 71 irreducible k-points) to 55 s (7 bands, 2,970 irreducible k-points) on 4 vCPUs (AMD EPYC), summing to 82 s.", "Together these used 1.7 vCPU-hours."]}}